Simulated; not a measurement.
{"formula": "La2AgAu3In4", "space_group": "P-4m2", "property": "optical response and colour of a metal", "method": {"name": "r²SCAN", "program": "dft", "known_error": "In our tests on 21 metals, its reflectance near 633 nm missed the measured one by 4 percentage points in the median, but by 19 to 28 in copper, TiN and AuAl₂, and in an earlier test by 38 in VN."}, "notes": ["The spectrum is that of independent particles, without local fields or spin–orbit coupling. The free electrons' damping isn't calculated, but taken as 0.1 eV. The transitions between bands are smeared by 0.1 eV, and their lifetimes, which would smooth peaks and dips, are left out.", "A reflectance is a flat surface's at normal incidence, and the colour is that of its mirror reflection in daylight. They and ε are means over polarisations. The film is free-standing and has that mean ε, and the sunlight is AM1.5G. The sphere is far smaller than the wavelength, and a value for a range is a mean over photon energy. The dip is the lowest clear local minimum from 390 to 750 nm, and its place is only rough.", "r²SCAN puts the filled d bands of Au too high, so any transitions from them begin too low, in a true metal by some tenths of an eV. r²SCAN misplaces the f levels of La, so the transitions from or to them are unreliable.", "The lowest plasmon is taken as the first energy at which ε₁ rises through zero with an ε₂ under 2, or under 5 if that zero is sharp. The strongest peak of energy loss can lie far higher. Over 8 eV ε₁ often grazes zero, so the plasmon can be many eV wide, and another zero could have counted. Its energy hasn't been tested against measurement."], "values": {"unscreened_plasma_energy_of_free_electrons_eV": 4.74, "least_unscreened_plasma_energy_over_polarisations_eV": 4.29, "polarisation_of_plasmon_and_onset": "across c", "lowest_plasmon_eV": 10.56, "interband_onset_eV": null, "reflectance_percent": {"450 nm": 45, "550 nm": 51, "633 nm": 59, "650 nm": 59}, "permittivity_at_633_nm": {"ε1": -6.5, "ε2": 16}, "dip_in_reflectance": {"wavelength_nm": 480, "reflectance_percent": 42}, "interband_ε2": {"0.5 eV": 56, "0.75 eV": 33, "1 eV": 22, "1.25 eV": 17, "1.5 eV": 20, "2 eV": 14, "3 eV": 11, "5 eV": 6.1}, "plasmonic_quality_−ε1/ε2_at_633_nm": 0.42, "colour_CIELAB": {"L*": 77, "a*": 5, "b*": 8, "C*": 9}, "sunlight_absorbed_by_an_opaque_piece_percent": 40, "daylight_through_a_10_nm_film_percent": 34, "width_of_hyperbolic_range_eV": 0.0, "absorption_of_a_small_sphere_in_water_um2_per_um3": {"400 to 700 nm": 21, "700 to 1350 nm": 6.6}, "mean_interband_ε2_from_800_to_2500_nm": 27}, "structure": {"cell": {"a": 4.587, "c": 11.493}, "sites": [["La", "2g", 0, 0.5, 0.2473], ["Ag", "1a", 0, 0, 0], ["Au", "1b", 0.5, 0.5, 0], ["Au", "2g", 0, 0.5, 0.6378], ["In", "1c", 0.5, 0.5, 0.5], ["In", "1d", 0, 0, 0.5], ["In", "2g", 0, 0.5, 0.8695]], "relaxed_in": "r²SCAN", "starting_structure": "a calculated one from the Alexandria database"}, "ground_state": {"method": "r²SCAN", "program": "dft", "energy_above_hull_meV_per_atom": 28, "magnetic_order": "none"}, "notes_on_the_results": {"notes": ["The free electrons' plasma energy is 4.74 eV (4.9 across c and 4.3 along c). The plasmon is given for light polarised across c, where the crystal conducts best. That polarisation's ε₁ first rises through zero at 2.55 eV, but with an ε₂ of 9.6 that is too damped to count as a plasmon. The lowest zero that is sharp, or has little loss, is the plasmon at 10.56 eV.", "For light polarised across c, the ε₂ of the transitions between bands is already over 1 at 0.3 eV, the lowest energy that is looked at, so no onset is given. A clear window, in which it stays under 1 just above the plasmon, is looked for only where the plasmon lies under 5 eV.", "At 633 nm, by axis, ε is −8.3 + 17i across c and −2.9 + 13i along c. Depending on the polarisation, it reflects 62% across c and 52% along c, a contrast of 11 points by the unrounded values.", "The absorption of a small sphere of it in water has no strong, clear peak between 0.5 and 5 eV, but rises to 84 μm² per μm³ by 5 eV. The sphere's plasmon needs ε₁ near −3.5 and a small ε₂.", "From 2.55 eV to 2.86 eV, ε₁ is negative for one polarisation and positive for another, and that is the widest of several such stretches. But to count as hyperbolic it has to be larger in size than ε₂ in both, and no such range is 0.05 eV wide. Within that stretch it comes nearest at 2.58 eV, where ε is 0.59 + 9.9i across c and −0.61 + 12i along c."]}, "run_times": {"this_property": ["r²SCAN single point with independent-particle optics (10 atoms, 256 k-points, 128-point k-mesh for the optics, 170 bands, k·p interpolation between the k-points): 2.4 min on 4 vCPUs (AMD EPYC)."]}}